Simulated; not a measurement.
{"formula": "Ba3Fe3TaSi2O14", "space_group": "P321", "property": "surface energy and band edges", "of": {"face": "(1 1 -2 0)", "terminations": ["2 Ba, with 2 O at 0.36 Å beneath it as cut", "Fe, with 2 O at 0.71 Å beneath it as cut"]}, "method": {"name": "r²SCAN+U (U = 2.5 eV on Fe) on a slab", "program": "dft"}, "notes": ["The cut breaks 10.3 Ba–O (2.68 to 3.03 Å) and 5.1 Fe–O (1.87 to 1.91 Å) bonds per nm², for the two new faces together.", "The slab's two sides differ, so its energy and stress are their means, and any pair of numbers is in the order of the terminations.", "With a U, the d or f electrons at a face may have several states, and no other was sought.", "The slab is bare and stoichiometric. A learned potential (PET-OMat) chose its cut and starting positions, from which r²SCAN+U relaxed it, with its middle held.", "The values leave out spin–orbit coupling.", "The remaining notes are on the crystal's structure and ground state.", "In our tests on oxides, the gap in r²SCAN with a U missed measured ones by 0.5 eV on average, and was about as often too wide as too narrow.", "r²SCAN+U can choose the wrong magnetic order, or give one to a crystal that really has none."], "caution": "Some of these results are doubtful; see the notes after them.", "values": {"mean_surface_energy_J_per_m2": null, "ionisation_energy_eV": null, "electron_affinity_eV": null}, "structure": {"cell": {"a": 8.58, "c": 5.248}, "sites": [["Ba", "3e", 0.4321, 0, 0], ["Fe", "3f", 0.7477, 0, 0.5], ["Ta", "1a", 0, 0, 0], ["Si", "2d", "1/3", "2/3", 0.5231], ["O", "2d", "1/3", "2/3", 0.2187], ["O", "6g", 0.101, 0.2158, 0.2233], ["O", "6g", 0.177, 0.7017, 0.6473]], "relaxed_in": "r²SCAN+U (U = 2.5 eV on Fe)", "starting_structure": "a calculated one from the Materials Project", "slab": {"atoms": 115, "thickness_A": 21.5, "surface_cell": {"a": 5.25, "b": 14.86, "gamma": 90.0}}}, "ground_state": {"method": "r²SCAN+U", "program": "dft", "energy_above_hull_meV_per_atom": 0, "magnetic_order": "ferrimagnetic", "kind_of_order_is_decided_in_this_method": false}, "notes_on_the_results": {"notes": ["The slab, or the cell that it's set against, may not have kept the crystal's state of spins and orbitals, since the slab has under a quarter of that cell's gap. So its figures are unreliable, and none is given as a value.", "The remaining notes are on the crystal's structure and ground state.", "The magnetic order is undecided, since most of the net moment is that of Fe spins, alone or in chains or layers, on which the other spins' couplings largely cancel, and no order was obtained that differs only in that these alternate.", "A non-collinear magnetic order, of which none was calculated, is likely to be lower."], "on_the_method": {"known_error": "None applies, since it gives no value."}}, "run_times": {"this_property": ["The learned potential PET-OMat, first guess at the structure, which DFT may not use (23 atoms): 9 s on 4 vCPUs (Intel Xeon).", "The learned potential PET-OMat, screening and relaxations of candidate slabs, 4 runs: from 80 s (at most 96 atoms, 1 face) to 6.1 min (at most 96 atoms, 9 faces) on 16 vCPUs (Intel Xeon), summing to 13 min.", "r²SCAN+U relaxation in a fixed cell, 5 runs (spin-polarised, cell with vacuum): from 71 s (46 atoms, 8 k-points, 7 steps) to 20 min (69 atoms, 8 k-points, 30 steps) on 16 vCPUs (AMD EPYC), summing to 42 min.", "r²SCAN+U single point, 16 runs (spin-polarised): from 16 s (23 atoms, 48 k-points) to 10 min (115 atoms, 8 k-points, cell with vacuum) on 16 vCPUs, summing to 57 min.", "r²SCAN+U single point, 2 runs (115 atoms, spin-polarised, cell with vacuum): 16 min (42 k-points) and 53 min (44 k-points) on 32 vCPUs (AMD EPYC).", "r²SCAN+U single point with band energies, 3 runs (spin-polarised): from 17 s (23 atoms, 36 k-points, bands at 1 k-point) to 14 min (115 atoms, 12 k-points, bands at 22 k-points, cell with vacuum) on 16 vCPUs (AMD EPYC), summing to 18 min.", "HSE06 single point with band energies (23 atoms, 36 k-points, bands at 2 k-points, spin-polarised): 1.9 min on 16 vCPUs (AMD EPYC).", "HSE06 single point, unfinished (69 atoms, 8 k-points, spin-polarised, cell with vacuum): 5.0 h on 32 vCPUs (AMD EPYC).", "Together these used 232 vCPU-hours.", "These runs were for 4 cuts of its faces together."]}}